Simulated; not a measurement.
{"material": "amorphous Al₃₉Si₃₅Ba₂₆ oxide", "nominal_atomic_percent": {"Al": 15.32, "Ba": 10.22, "O": 60.71, "Si": 13.75}, "how_its_cells_were_made": "The learned potential PET-MAD-S 1.6 cooled 6 melts of about 102 atoms (starting temperature 3900 to 4500 K) at 85 to 98 K/ps, with its pressure corrected to DFT's, to 45% of their starting temperature, and then to 300 K in a few ps. VASP, in r²SCAN+rVV10 without spin, then relaxed each glass's atoms and volume at 0 K. Springs kept the hot anions from pairing. So fast a quench leaves more disorder than a real glass has, and the composition may really crystallise or unmix.", "cell": "Number 1 of 6. One cell's values scatter about the glass's.", "atoms_in_the_cell": {"Al": 16, "Ba": 10, "O": 62, "Si": 14}, "structure": {"method": "A learned potential's quench, last relaxed in r²SCAN+rVV10 by our DFT code.", "cubic_cell_side_angstrom": 11.478, "positions_angstrom": {"Al": [[0.78, 10.07, 7.28], [9.2, 2.6, 8.59], [3.76, 1.29, 5.15], [7.24, 4.04, 10.3], [3.21, 10.04, 3.79], [7.92, 10.94, 8.93], [4.32, 6.06, 6.19], [1.83, 7.79, 5.99], [9.45, 5.11, 3.2], [10.74, 3.48, 5.99], [10.27, 8.26, 2.39], [7.28, 8.63, 1.9], [8.16, 3.83, 5.26], [1.02, 2.35, 3.98], [3.67, 11.05, 7.0], [6.26, 5.79, 3.48]], "Ba": [[9.89, 7.19, 5.86], [3.73, 3.13, 8.69], [3.64, 8.1, 9.17], [8.92, 1.7, 1.04], [11.15, 5.23, 9.51], [9.55, 0.4, 6.11], [2.26, 0.08, 0.65], [2.57, 6.96, 1.56], [3.71, 3.62, 2.52], [7.95, 7.83, 9.96]], "O": [[1.55, 10.67, 3.1], [5.23, 10.41, 7.42], [4.06, 10.09, 10.86], [9.85, 6.77, 3.2], [1.35, 4.72, 1.39], [5.42, 6.11, 7.57], [6.92, 5.54, 11.09], [4.13, 10.91, 2.52], [6.37, 9.82, 2.9], [7.85, 10.04, 7.36], [10.16, 4.09, 1.97], [4.23, 8.54, 3.69], [5.16, 0.96, 10.34], [6.54, 10.24, 9.72], [6.46, 4.05, 8.74], [3.73, 10.96, 5.2], [7.72, 4.79, 3.59], [2.61, 1.72, 3.99], [6.31, 8.95, 5.48], [9.19, 10.26, 9.96], [1.49, 7.32, 10.63], [4.93, 5.75, 4.58], [11.29, 3.1, 11.37], [6.95, 4.56, 6.19], [1.12, 6.38, 5.29], [2.41, 10.21, 7.79], [6.83, 0.73, 2.91], [8.91, 3.7, 9.92], [10.34, 7.38, 10.47], [9.81, 4.55, 4.89], [0.56, 2.28, 2.26], [9.26, 3.11, 6.88], [6.83, 0.04, 5.5], [11.22, 2.06, 5.11], [3.61, 1.33, 6.9], [10.92, 0.62, 10.73], [0.15, 8.14, 1.27], [3.4, 7.5, 6.59], [5.26, 2.01, 4.58], [3.05, 4.79, 6.45], [11.1, 10.87, 8.31], [8.9, 8.96, 1.61], [0.27, 9.68, 10.63], [6.3, 10.88, 0.68], [1.8, 1.81, 10.12], [8.13, 6.14, 7.97], [7.98, 2.19, 4.65], [6.85, 2.68, 11.41], [0.45, 4.42, 6.85], [6.43, 7.78, 0.68], [4.27, 3.32, 11.29], [1.87, 8.89, 4.62], [0.51, 8.35, 7.03], [6.79, 7.52, 3.38], [8.38, 1.08, 8.59], [5.49, 5.57, 1.9], [10.97, 2.47, 8.83], [0.39, 10.74, 5.65], [4.97, 1.42, 1.43], [1.44, 4.02, 4.39], [4.35, 6.53, 11.19], [10.75, 9.27, 3.8]], "Si": [[5.62, 11.39, 2.09], [6.68, 1.29, 4.44], [5.3, 2.15, 0.01], [0.24, 2.0, 10.18], [0.18, 3.64, 1.42], [0.16, 8.09, 11.1], [5.44, 10.85, 10.72], [0.66, 9.95, 4.26], [6.49, 10.23, 6.47], [10.73, 10.69, 9.87], [1.59, 4.89, 5.74], [5.74, 6.3, 0.45], [6.81, 5.25, 7.64], [5.78, 8.7, 3.97]]}}, "density": {"method": "The volume that VASP's r²SCAN+rVV10 gave after the learned potential's quench.", "known_error": "It was 4% from the measured density (root mean square) in 45 oxide glasses and dense films.", "g_per_cm3": 3.5}, "thermal_conductivity": {"method": "Calculated by the harmonic theory of Allen and Feldman, in r²SCAN+rVV10 without spin, by our plane-wave PAW DFT code. That relaxed the cell's atoms again at its volume, to 0.003 eV/Å, and found its force constants by perturbation theory, at 500 eV and Γ. They were interpolated to 4×4×4 wavevectors, with the long-ranged forces of the Born charges. A mode's diffusivity sums its couplings to the others by the heat flux, and we gave that sum's delta function a Gaussian's standard deviation of 1.3 meV, which is four spacings of the lower half of the modes. The modes have Bose–Einstein statistics, and the structure is frozen at every temperature. Anharmonicity, the long free paths of sound waves, any electrons' heat and a film's interfaces are left out.", "known_error": "It usually reads low, and it failed its check on films. For about 55 bulk oxide glasses at room temperature, it gave a median 0.8 of the measured value, and 0.65 to 1.1 for eight in ten. About a quarter of those were measured as diffusivities, which we multiplied by our own heat capacities. For 19 oxide and nitride films the median was 0.8 too, but that range was 0.5 to 1.6, and it predicted the changes between one laboratory's films no better than assuming none. In–Zn and In–Ga–Zn oxides read 0.45 to 0.75, and no oxide of Hf or Zr could be checked. Other temperatures are nearly unchecked, and the cold values can be much lower still, as Si₃N₄'s was at 100 K.", "at_300_k_w_per_m_k": 0.693, "along_x_y_and_z_at_300_k_w_per_m_k": [0.696, 0.664, 0.718], "by_temperature_w_per_m_k": {"100 K": 0.349, "150 K": 0.479, "200 K": 0.573, "250 K": 0.641, "300 K": 0.693, "400 K": 0.762, "500 K": 0.805, "600 K": 0.832}}, "dielectric_response": {"method": "Perturbation theory in r²SCAN+rVV10 by our DFT code, on a shifted 2×2×2 mesh, with the ions' part from the harmonic modes at Γ. One soft mode can dominate that part in a cell.", "known_error": "These weren't themselves checked against measurements. In 356 oxide cells both constants were a median 2% above those of a method in VASP, whose static constant erred by about 25% against measured oxides. That one was 1.6 to 1.8 times too high for five of nine films with much La or Zr, and only 0.4 to 0.6 of the four highest measured constants, those of Nb₂O₅, SrTa₂O₆, LaLuO₃ and a bismuth borate.", "electronic_dielectric_constant": 2.63, "static_dielectric_constant": 9.47, "mean_born_charges_e": {"Al": 2.58, "Ba": 2.62, "O": -1.78, "Si": 3.05}}, "run_times": ["r²SCAN+rVV10 relaxation, perturbation theory with a field and Allen–Feldman sums in our DFT code (102 atoms): 491 s on 16 vCPUs (AMD EPYC)."]}